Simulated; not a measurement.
{"formula": "Tl2VI4Cl2", "space_group": "C2/m", "property": "band gap", "method": {"name": "HSE06, without phonons or spin–orbit coupling, but for the values that name the coupling", "program": "dft", "known_error": "In our tests on 44 magnetic insulators of 3d metals, HSE06 missed the measured gap, mostly an edge of absorption, by 0.7 eV on average, and was usually too wide."}, "notes": ["The least direct gap is taken within one spin.", "HSE06 can hold up moments and open a false gap in a compound that is really a metal, as many with one d electron or a mixed valence are.", "That is with the moments along c, and is only an estimate, since a magnet's band edges may be other states in the two methods.", "Coordinates of k are in the reciprocal axes of the conventional cell.", "The remaining notes are on the crystal's structure and ground state.", "r²SCAN+U+rVV10 can choose the wrong magnetic order, or give one to a crystal that really has none.", "A U can give moments to a compound with one d electron that really has none, as it does the metal SrVO₃, and VO₂, whose ions really pair."], "caution": "The crystal's structure or ground state is in some doubt; see the notes after the results.", "structure": {"cell": {"a": 12.131, "b": 7.983, "c": 6.081, "beta": 94.54}, "sites": [["Tl", "4i", 0.3608, 0, 0.2226], ["V", "2a", 0, 0, 0], ["I", "8j", 0.1172, 0.2479, 0.2398], ["Cl", "4i", 0.1264, 0, 0.7583]], "relaxed_in": "r²SCAN+U+rVV10 (U = 1 eV on V)", "starting_structure": "a calculated one from the Alexandria database"}, "values": {"band_gap_eV": 1.27, "gap_type": "between opposite spins", "valence_top_at": "zone-boundary point k = (0, 0, 0.5)", "conduction_bottom_at": "zone-boundary point k = (0, 0, 0.5)", "least_direct_gap_eV": 1.3, "least_direct_gap_at": "zone-boundary point k = (0, 0, 0.5)", "band_gap_with_spin_orbit_eV": 1.21, "sizes_of_the_largest_moments_within_atomic_spheres_μB": {"V": 1.0}}, "ground_state": {"method": "r²SCAN+U+rVV10", "program": "dft", "energy_above_hull_meV_per_atom": 102, "band_gap_eV": 0.54, "band_gap_with_spin_orbit_eV": 0.48, "magnetic_order": "ferromagnetic", "kind_of_order_is_decided_in_this_method": false}, "notes_on_the_results": {"notes": ["The valence top is in the minority spin, and the conduction bottom in the other.", "The gap with spin–orbit coupling is HSE06's, less the 0.06 eV that the coupling takes from the gap in r²SCAN+U+rVV10 on this structure.", "The coupling changes the ground state's gap by at most a third, and on average narrows its direct gaps by under a third of the least one, so the bands are taken not to be inverted by it.", "The remaining notes are on the crystal's structure and ground state.", "The crystal's strongest bonds, judged by their lengths, formed layers before its relaxation, and now form a three-dimensional network.", "The magnetic order is undecided, since the lowest states are too close to rank with confidence."]}, "run_times": {"this_property": ["HSE06 single point with band energies (9 atoms, 36 k-points, bands at 9 k-points, spin-polarised): 63 s on 16 vCPUs (Intel Xeon)."]}}